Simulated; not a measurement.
{"material": "amorphous Dy₀.₈Al₀.₂O₁.₅ on monolayer MoS₂", "family": "amorphous insulators on monolayer channels", "design": {"channel": "MoS2", "host": "Dy", "guest": "Al", "share": 0.2, "nitrogen": 0}, "what": "one periodic stack of amorphous Dy₀.₈Al₀.₂O₁.₅ and monolayer MoS₂, with two interfaces", "formula": "Al9Dy35Mo12H8O70S24", "method": "A stack is periodic, with one perfect trigonal prismatic sheet of 12 formula units between the two faces of a film of the insulator. The film was melted and quenched alone by the learned potential PET-MAD, with every mass set to 25 u, and four hydrogens on each face, which extra anions balance (two H₂O in an oxide). Restraints kept it within 21 Å, the anions apart, and each hydrogen on an anion near its face. That potential, with D3's dispersion, laid the sheet on the film and set the stack's height. Then r²SCAN+rVV10 relaxed its atoms for up to about eight steps at Γ, and r²SCAN at one other k-point lined up the sheet and the film's middle by the potentials at their atoms. The insulator's edges are medians over 6 cells of the glass alone, which PET-MAD quenched and r²SCAN relaxed. They are from PBE0 with 1/ε∞ of exact exchange, in one snapshot of PET-MAD's zero-point and 300 K vibrations. The sheet is cut from the 2H crystal, as r²SCAN+rVV10 relaxes that. Its edges are the free sheet's in HSE06, each moved as spin–orbit coupling moves r²SCAN's. The code is our DFT code, but for the crystal, the spin–orbit shifts and the glass's ε∞, which are VASP's.", "check_against_measurements": {"summary": "This method failed its check, against 20 barriers for holes by photoemission on MoS₂ and WS₂ of one or more layers. A change of insulator was 1.31 eV off (root mean square), where 0.5 was allowed and predicting no change gives 1.28. The values were 1.0 eV off, and the worst, one each of TiO₂ and ZnO, 2.5 eV. Three changes of channel on silica were 0.95 eV off, against 0.57. Six conduction edges by internal photoemission were from 0.4 eV too low to 1.4 eV too high. These figures are from before hydrogen was tethered to the anions in the melt. The channel's gap, which the barrier for electrons subtracts, is unchecked, as are the density, the permittivity and the bonds.", "properties": {}}, "known_limit": "Where our DFT code holds a lanthanide's 4f shell in the core, it uses pslibrary's PAW files with an added f projector. That projector was set by agreement with VASP, so a repeat in VASP isn't wholly independent.", "caveats": ["The barriers rest on the dipoles of the film's faces, which the potential and the assumed amount of hydrogen set, and the standard errors leave that out. The potential feels no long-range field, and nothing keeps a film unpolarised. So a stack's barriers are for the film's middle, between faces whose own can differ by 2 eV. An insulator that is grown on a sheet may meet it quite differently, and its screening of the sheet's gap isn't included.", "A stack has a gap if r²SCAN gives it over 0.3 eV at its one k-point. The others are averaged in, and the mean is unsound if they are the majority.", "The learned potential treated Dy as Y. DFT has Dy with its 4f shell in the core, so the edges leave out any 4f levels.", "By our own rule, a cell is partly crystallised if its cations' strongest Bragg peak is over half a perfect crystal's. Glassy ones have 0.15 to 0.4 of it, and some lie between.", "The hybrid's gaps of these glasses can miss those of real films by about 2 eV either way. Silica's is 9.9 eV against a measured 8.9 (Afanas'ev and Stesmans, 2000).", "The quick quench leaves defects in some films, such as molecules of water, or silicon with under four anions."], "this_stack": {"electron_barrier_ev": 3.264, "hole_barrier_ev": 0.382, "r2scan_gap_at_one_k_point_ev": 1.535}, "mean_of_all_stacks": {"electron_barrier_ev": 3.401, "hole_barrier_ev": 0.244, "percent_with_a_gap": 100.0}, "partly_crystallised": false, "strongest_bragg_peak_of_the_cations": 0.384, "closest_pair_across_without_hydrogen": {"atoms": "S–O", "angstrom": 2.97}, "hydrogens_on_no_anion": 0, "oxygens_with_two_or_more_hydrogens": 0, "quench_ps": 14.1, "structure_from_learned_potential": {"lattice_angstrom": [[11.0, 0.0, 0.0], [-5.5, 9.526, 0.0], [0.0, 0.0, 24.308]], "sites_fractional": [["Mo", 0.1605, 0.6877, 0.0517], ["S", 0.8257, 0.3513, 0.9863], ["S", 0.8248, 0.3516, 0.114], ["Mo", 0.3264, 0.0198, 0.0498], ["S", 0.9949, 0.6884, 0.9872], ["S", 0.9912, 0.6875, 0.1147], ["Mo", 0.1603, 0.186, 0.0492], ["S", 0.8283, 0.8542, 0.9843], ["S", 0.8273, 0.8558, 0.1115], ["Mo", 0.3269, 0.5195, 0.0499], ["S", 0.9949, 0.1889, 0.986], ["S", 0.9931, 0.1848, 0.1134], ["Mo", 0.4935, 0.8537, 0.0494], ["S", 0.1572, 0.5204, 0.9886], ["S", 0.1603, 0.5191, 0.1148], ["Mo", 0.4935, 0.352, 0.0491], ["S", 0.1607, 0.0204, 0.9853], ["S", 0.1607, 0.0217, 0.1138], ["Mo", 0.6606, 0.6871, 0.0481], ["S", 0.3279, 0.3534, 0.9853], ["S", 0.327, 0.3524, 0.1132], ["Mo", 0.8262, 0.0205, 0.0485], ["S", 0.4924, 0.6866, 0.9853], ["S", 0.4949, 0.6873, 0.1131], ["Mo", 0.6589, 0.1846, 0.0497], ["S", 0.3249, 0.8518, 0.9863], ["S", 0.3288, 0.8553, 0.1143], ["Mo", 0.8256, 0.5187, 0.0499], ["S", 0.4928, 0.1846, 0.9855], ["S", 0.4932, 0.1864, 0.1136], ["Mo", 0.9946, 0.8559, 0.0496], ["S", 0.6605, 0.5184, 0.985], ["S", 0.6586, 0.5208, 0.1125], ["Mo", 0.9917, 0.3517, 0.0508], ["S", 0.6588, 0.0193, 0.985], ["S", 0.6602, 0.0191, 0.1132], ["Dy", 0.6877, 0.7599, 0.3104], ["O", 0.2582, 0.316, 0.5446], ["O", 0.7598, 0.9458, 0.3694], ["Al", 0.2564, 0.9364, 0.7367], ["Dy", 0.9387, 0.7131, 0.257], ["O", 0.2344, 0.0899, 0.6018], ["O", 0.1282, 0.4839, 0.7612], ["O", 0.433, 0.277, 0.2945], ["O", 0.9703, 0.5868, 0.3203], ["O", 0.0527, 0.0772, 0.474], ["O", 0.4911, 0.6631, 0.3608], ["Dy", 0.715, 0.3331, 0.5961], ["O", 0.5643, 0.8787, 0.2853], ["Dy", 0.3306, 0.4783, 0.487], ["Dy", 0.7418, 0.6627, 0.6203], ["O", 0.9177, 0.077, 0.7304], ["Dy", 0.8933, 0.9587, 0.5354], ["Dy", 0.4471, 0.7937, 0.7671], ["Dy", 0.998, 0.7232, 0.3948], ["O", 0.6073, 0.9752, 0.7219], ["O", 0.8495, 0.3054, 0.7984], ["Dy", 0.7131, 0.7329, 0.8006], ["O", 0.2323, 0.4274, 0.4077], ["Dy", 0.059, 0.3491, 0.5941], ["Dy", 0.2554, 0.1362, 0.5074], ["O", 0.4616, 0.5956, 0.7847], ["Dy", 0.0771, 0.0636, 0.8063], ["Al", 0.8574, 0.4226, 0.3498], ["O", 0.6338, 0.8671, 0.8221], ["O", 0.9285, 0.7934, 0.5687], ["Dy", 0.9841, 0.0143, 0.3886], ["Dy", 0.7539, 0.0759, 0.7899], ["O", 0.5096, 0.2519, 0.5432], ["O", 0.2167, 0.3034, 0.8057], ["O", 0.1115, 0.1976, 0.336], ["Dy", 0.4218, 0.425, 0.3641], ["O", 0.4418, 0.7059, 0.5039], ["Dy", 0.3829, 0.0082, 0.6027], ["O", 0.5315, 0.5237, 0.4457], ["O", 0.6518, 0.3731, 0.7515], ["Dy", 0.2969, 0.4569, 0.7256], ["Dy", 0.4967, 0.745, 0.5946], ["O", 0.4107, 0.9926, 0.3277], ["Al", 0.6165, 0.3834, 0.2878], ["O", 0.2487, 0.8063, 0.7818], ["Dy", 0.246, 0.7329, 0.4995], ["Dy", 0.617, 0.7699, 0.4388], ["O", 0.7217, 0.6753, 0.7132], ["O", 0.5302, 0.0433, 0.8429], ["O", 0.8519, 0.2772, 0.6472], ["O", 0.1405, 0.4907, 0.5172], ["O", 0.7198, 0.8496, 0.6104], ["O", 0.5055, 0.902, 0.4133], ["Al", 0.239, 0.7014, 0.6526], ["O", 0.0183, 0.6516, 0.4861], ["O", 0.93, 0.8473, 0.8301], ["Dy", 0.754, 0.0456, 0.6531], ["Al", 0.4018, 0.0975, 0.8325], ["O", 0.9549, 0.1132, 0.6011], ["Dy", 0.2543, 0.055, 0.2979], ["O", 0.2675, 0.8675, 0.6742], ["Dy", 0.0839, 0.0916, 0.6654], ["O", 0.9044, 0.8085, 0.3321], ["Al", 0.4975, 0.2509, 0.7187], ["O", 0.8131, 0.2767, 0.5246], ["Al", 0.886, 0.68, 0.5121], ["Dy", 0.0579, 0.7521, 0.8293], ["Dy", 0.6197, 0.0639, 0.5002], ["O", 0.6091, 0.1773, 0.4271], ["O", 0.7499, 0.5197, 0.539], ["O", 0.7261, 0.9527, 0.4912], ["O", 0.1396, 0.8854, 0.2454], ["O", 0.658, 0.5533, 0.8506], ["O", 0.5177, 0.5567, 0.5981], ["O", 0.7064, 0.2972, 0.3155], ["O", 0.5856, 0.0133, 0.5897], ["O", 0.775, 0.7677, 0.2288], ["Dy", 0.646, 0.0707, 0.3523], ["Dy", 0.4228, 0.4365, 0.8494], ["O", 0.343, 0.9711, 0.5055], ["O", 0.2115, 0.4984, 0.3064], ["O", 0.4889, 0.2725, 0.8527], ["O", 0.0922, 0.5361, 0.6471], ["Dy", 0.068, 0.3809, 0.8374], ["O", 0.9763, 0.5351, 0.8734], ["Al", 0.1126, 0.3523, 0.3537], ["O", 0.4026, 0.3346, 0.7061], ["O", 0.3856, 0.2382, 0.4316], ["O", 0.2177, 0.7533, 0.4074], ["O", 0.4081, 0.0961, 0.7577], ["O", 0.3046, 0.7687, 0.5866], ["Dy", 0.9554, 0.4191, 0.4654], ["O", 0.7289, 0.4711, 0.2298], ["O", 0.9391, 0.1358, 0.8546], ["O", 0.159, 0.9659, 0.3805], ["Dy", 0.3957, 0.3295, 0.614], ["O", 0.1244, 0.9792, 0.7321], ["O", 0.8236, 0.4774, 0.4145], ["O", 0.7981, 0.5066, 0.6592], ["O", 0.2739, 0.507, 0.8826], ["Al", 0.7586, 0.5434, 0.7248], ["O", 0.523, 0.2145, 0.6508], ["Dy", 0.9413, 0.434, 0.7156], ["O", 0.2217, 0.9984, 0.8459], ["O", 0.3759, 0.6783, 0.6815], ["O", 0.1891, 0.3193, 0.6537], ["Dy", 0.7252, 0.4015, 0.8376], ["O", 0.8991, 0.5885, 0.7707], ["O", 0.8505, 0.7706, 0.4581], ["O", 0.9492, 0.3354, 0.3745], ["Dy", 0.3685, 0.0167, 0.4138], ["Dy", 0.3577, 0.7522, 0.3446], ["Dy", 0.6091, 0.375, 0.4651], ["O", 0.6337, 0.5315, 0.3234], ["H", 0.7462, 0.4127, 0.2053], ["H", 0.7225, 0.7323, 0.1954], ["H", 0.5456, 0.9037, 0.2497], ["H", 0.183, 0.4847, 0.2685], ["H", 0.3045, 0.5859, 0.9068], ["H", 0.9853, 0.5433, 0.9129], ["H", 0.533, 0.9963, 0.8758], ["H", 0.9097, 0.0917, 0.8901]]}, "structure_after_r2scan": {"lattice_angstrom": [[11.0, 0.0, 0.0], [-5.5, 9.526, 0.0], [0.0, 0.0, 24.308]], "sites_fractional": [["Mo", 0.1332, 0.7033, 0.0552], ["S", 0.7987, 0.3688, 0.9887], ["S", 0.7998, 0.369, 0.1166], ["Mo", 0.2989, 0.0357, 0.0548], ["S", 0.9678, 0.7052, 0.9903], ["S", 0.964, 0.7015, 0.1188], ["Mo", 0.1332, 0.2022, 0.0548], ["S", 0.8008, 0.8704, 0.9892], ["S", 0.7991, 0.8716, 0.1182], ["Mo", 0.3006, 0.536, 0.055], ["S", 0.9677, 0.2032, 0.99], ["S", 0.9655, 0.203, 0.1183], ["Mo", 0.4657, 0.8696, 0.0544], ["S", 0.1355, 0.538, 0.991], ["S", 0.1325, 0.5352, 0.119], ["Mo", 0.4661, 0.3684, 0.0542], ["S", 0.1329, 0.0362, 0.9903], ["S", 0.1327, 0.036, 0.1195], ["Mo", 0.6339, 0.7043, 0.0537], ["S", 0.2995, 0.3683, 0.9908], ["S", 0.3004, 0.3688, 0.1191], ["Mo", 0.7994, 0.0363, 0.0536], ["S", 0.466, 0.7033, 0.9904], ["S", 0.468, 0.7038, 0.1189], ["Mo", 0.6318, 0.2019, 0.0533], ["S", 0.2986, 0.8692, 0.9903], ["S", 0.2998, 0.8698, 0.1194], ["Mo", 0.7991, 0.5363, 0.0531], ["S", 0.4641, 0.201, 0.9897], ["S", 0.4669, 0.2025, 0.1187], ["Mo", 0.966, 0.8706, 0.0547], ["S", 0.6314, 0.5358, 0.9892], ["S", 0.6331, 0.5368, 0.117], ["Mo", 0.9668, 0.3698, 0.0535], ["S", 0.6317, 0.0349, 0.9895], ["S", 0.6331, 0.0367, 0.1181], ["Dy", 0.682, 0.7446, 0.3088], ["O", 0.2563, 0.3055, 0.5458], ["O", 0.7569, 0.9307, 0.371], ["Al", 0.2832, 0.9449, 0.7354], ["Dy", 0.933, 0.6985, 0.2566], ["O", 0.2409, 0.082, 0.6015], ["O", 0.1561, 0.501, 0.7596], ["O", 0.4292, 0.2593, 0.2942], ["O", 0.9671, 0.572, 0.3183], ["O", 0.0481, 0.0623, 0.4718], ["O", 0.4883, 0.6455, 0.3592], ["Dy", 0.7217, 0.3221, 0.5943], ["O", 0.5635, 0.8651, 0.2853], ["Dy", 0.3274, 0.4635, 0.485], ["Dy", 0.7438, 0.6536, 0.6201], ["O", 0.9328, 0.0717, 0.731], ["Dy", 0.8903, 0.9463, 0.5353], ["Dy", 0.4674, 0.7989, 0.7615], ["Dy", 0.9945, 0.7113, 0.3935], ["O", 0.6291, 0.9894, 0.7224], ["O", 0.8807, 0.3168, 0.7959], ["Dy", 0.7355, 0.747, 0.7979], ["O", 0.235, 0.4165, 0.4046], ["Dy", 0.0791, 0.3425, 0.5944], ["Dy", 0.2523, 0.1249, 0.508], ["O", 0.4842, 0.6059, 0.7819], ["Dy", 0.1023, 0.0722, 0.8048], ["Al", 0.8521, 0.4088, 0.3494], ["O", 0.6467, 0.8774, 0.8224], ["O", 0.9263, 0.7816, 0.5661], ["Dy", 0.9862, 0.0073, 0.385], ["Dy", 0.7797, 0.086, 0.7887], ["O", 0.5056, 0.2386, 0.543], ["O", 0.2411, 0.3147, 0.8008], ["O", 0.1081, 0.1921, 0.3336], ["Dy", 0.42, 0.4066, 0.365], ["O", 0.4297, 0.687, 0.4965], ["Dy", 0.394, 0.0067, 0.6007], ["O", 0.5309, 0.5084, 0.4447], ["O", 0.679, 0.3748, 0.7503], ["Dy", 0.3192, 0.4664, 0.7208], ["Dy", 0.5211, 0.7546, 0.5815], ["O", 0.4058, 0.9733, 0.3256], ["Al", 0.6119, 0.3683, 0.2867], ["O", 0.2812, 0.8229, 0.7834], ["Dy", 0.2429, 0.7199, 0.4988], ["Dy", 0.6165, 0.7512, 0.4372], ["O", 0.7444, 0.6797, 0.7126], ["O", 0.5696, 0.077, 0.8467], ["O", 0.8722, 0.2797, 0.6436], ["O", 0.1377, 0.4775, 0.5159], ["O", 0.7342, 0.8478, 0.6138], ["O", 0.5069, 0.8921, 0.4127], ["Al", 0.2671, 0.7031, 0.6504], ["O", 0.0153, 0.6401, 0.484], ["O", 0.9511, 0.8566, 0.829], ["Dy", 0.7639, 0.0455, 0.651], ["Al", 0.4264, 0.1087, 0.8323], ["O", 0.9647, 0.1072, 0.599], ["Dy", 0.2546, 0.0369, 0.2945], ["O", 0.2931, 0.8677, 0.6745], ["Dy", 0.0868, 0.0757, 0.6639], ["O", 0.9011, 0.797, 0.329], ["Al", 0.5208, 0.262, 0.7171], ["O", 0.7975, 0.2598, 0.5172], ["Al", 0.8814, 0.666, 0.51], ["Dy", 0.0777, 0.7597, 0.8239], ["Dy", 0.6117, 0.0477, 0.4965], ["O", 0.6006, 0.163, 0.423], ["O", 0.7508, 0.5048, 0.5378], ["O", 0.6913, 0.9044, 0.5047], ["O", 0.1316, 0.8719, 0.2396], ["O", 0.6852, 0.5634, 0.8444], ["O", 0.5243, 0.5555, 0.5911], ["O", 0.7049, 0.284, 0.3129], ["O", 0.6016, 0.0224, 0.5884], ["O", 0.75, 0.7217, 0.2249], ["Dy", 0.6411, 0.0558, 0.3508], ["Dy", 0.4478, 0.4468, 0.8431], ["O", 0.348, 0.9625, 0.504], ["O", 0.1887, 0.5023, 0.3082], ["O", 0.5135, 0.2849, 0.852], ["O", 0.1242, 0.5338, 0.6467], ["Dy", 0.0963, 0.3937, 0.8343], ["O", 0.0002, 0.5475, 0.8718], ["Al", 0.1097, 0.3466, 0.3524], ["O", 0.4471, 0.3659, 0.7032], ["O", 0.3805, 0.225, 0.432], ["O", 0.2163, 0.747, 0.4072], ["O", 0.4259, 0.1097, 0.7572], ["O", 0.3234, 0.77, 0.5837], ["Dy", 0.9517, 0.409, 0.4644], ["O", 0.7213, 0.4521, 0.2269], ["O", 0.9696, 0.1493, 0.8535], ["O", 0.1554, 0.9533, 0.3756], ["Dy", 0.406, 0.3255, 0.6125], ["O", 0.1423, 0.975, 0.732], ["O", 0.8191, 0.4671, 0.4128], ["O", 0.8116, 0.5035, 0.657], ["O", 0.2983, 0.5074, 0.8854], ["Al", 0.7802, 0.5468, 0.7232], ["O", 0.5322, 0.2125, 0.6496], ["Dy", 0.9634, 0.4389, 0.7128], ["O", 0.2457, 0.0109, 0.8466], ["O", 0.407, 0.686, 0.6781], ["O", 0.2026, 0.3035, 0.656], ["Dy", 0.7487, 0.4063, 0.8353], ["O", 0.9259, 0.595, 0.7665], ["O", 0.8455, 0.7554, 0.4556], ["O", 0.9448, 0.3237, 0.3752], ["Dy", 0.3622, 0.0029, 0.4124], ["Dy", 0.3562, 0.7379, 0.3458], ["Dy", 0.6074, 0.3587, 0.4656], ["O", 0.6304, 0.5174, 0.321], ["H", 0.7547, 0.3917, 0.2128], ["H", 0.6909, 0.6282, 0.2094], ["H", 0.5357, 0.888, 0.2511], ["H", 0.1176, 0.5116, 0.2874], ["H", 0.3359, 0.5947, 0.905], ["H", 0.0142, 0.5581, 0.9111], ["H", 0.5624, 0.989, 0.858], ["H", 0.9351, 0.1024, 0.8883]]}, "definitions": "The barrier for holes is the channel's valence edge less the insulator's, and that for electrons is the insulator's conduction edge less the channel's. By our own rule, the glass's valence edge passes over one filled level for every 20 anions, which in oxides usually puts it 0.2 to 0.7 eV under the highest, and with nitrogen can put it further. Its conduction edge passes over up to as many empty levels that are spread over fewer than ten atoms.", "run_times": ["r²SCAN and HSE06 on the channel in our DFT code, 2 runs (3 to 12 atoms): 8 to 30 s each on 16 vCPUs (AMD EPYC, Intel Xeon).", "melt, quench and vibrations of the glass with PET-MAD, 6 runs (100 atoms): 2,158 to 2,478 s each on 4 vCPUs (AMD EPYC).", "r²SCAN relaxation of the glass in our DFT code, 6 runs (100 atoms): 211 to 619 s each on 16 vCPUs (AMD EPYC).", "levels of the glass in our DFT code, once with HSE06 and twice with dielectric-dependent PBE0, 6 runs (100 atoms): 226 to 355 s each on 16 vCPUs (AMD EPYC, Intel Xeon).", "melt and quench of the film with PET-MAD, 16 runs (122 atoms): 1,691 to 2,180 s each on 4 vCPUs (AMD EPYC).", "relaxation of the sheet on the film with PET-MAD and D3, 16 runs (158 atoms): 403 to 738 s each on 4 vCPUs (AMD EPYC).", "r²SCAN+rVV10 relaxation of the stack in our DFT code, 15 runs (158 atoms): 76 to 154 s each on 16 vCPUs (AMD EPYC, Intel Xeon).", "r²SCAN+rVV10 relaxation of the stack in our DFT code, with no result as it stopped with an error, 2 runs: 87 to 173 s each on 16 vCPUs (AMD EPYC)."]}